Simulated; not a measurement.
{"formula": "AuGaTe4", "space_group": "C2/m", "property": "band gap", "method": {"name": "HSE06, without phonons or spin–orbit coupling, but for the values that name the coupling", "program": "dft", "known_error": "In our tests HSE06 closed several narrow gaps, of up to 0.3 eV, and an optical one of 0.75 eV. A zero can also be false where the real crystal has a lower symmetry."}, "notes": ["The calculation keeps the crystal's symmetry, so it could miss a gap that needs orbitals or charges to order, or atoms to pair."], "values": {"band_gap_eV": 0.0, "band_gap_with_spin_orbit_eV": 0.0}, "structure": {"cell": {"a": 12.913, "b": 4.109, "c": 7.147, "beta": 122.32}, "sites": [["Au", "2a", 0, 0, 0], ["Ga", "2d", 0, 0.5, 0.5], ["Te", "4i", 0.1306, 0, 0.443], ["Te", "4i", 0.3457, 0, 0.0312]], "relaxed_in": "r²SCAN+rVV10", "starting_structure": "a calculated one from the Alexandria database"}, "ground_state": {"method": "r²SCAN+rVV10", "program": "dft", "energy_above_hull_meV_per_atom": 86, "band_gap_eV": 0.0, "band_gap_with_spin_orbit_eV": 0.0, "magnetic_order": "none"}, "notes_on_the_results": {"notes": ["When HSE06 is made self-consistent with spin–orbit coupling, there is still no gap."]}, "run_times": {"this_property": ["HSE06 single point with band energies (6 atoms, 108 k-points, bands at 12 k-points): 18 s on 16 vCPUs (AMD EPYC).", "r²SCAN+SOC single point with band energies (6 atoms, 189 k-points, with a search for the band edges over many further k-points): 59 s on 16 vCPUs (Intel Xeon).", "HSE06+SOC single point with band energies (6 atoms, 108 k-points, bands at 4 k-points): 5.9 min on 16 vCPUs (Intel Xeon).", "r²SCAN single point, 2 runs (6 atoms): 6 s (72 k-points) and 27 s (576 k-points) on 4 vCPUs (Intel Xeon).", "r²SCAN single point with band energies (6 atoms, 288 k-points, bands at 372 k-points): 16 s on 16 vCPUs (Intel Xeon).", "Together these used 2.0 vCPU-hours."]}}